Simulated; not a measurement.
{"film": "amorphous Ga–Zn oxide (Ga:Zn = 1:2)", "defect": "one added H", "method": "Plane-wave PAW DFT in VASP 6.6.1, with the potentials In_d, Ga_d_GW, Zn, O and H, at 450 eV, in a periodic amorphous cell of about 72 metal atoms, made self-consistent at the one k-point (¼, ¼, ¼). Each run begins with a rough one in PBEsol, which in a charged cell gives a BRMIX warning, as it starts from neutral atoms. Every run is a single point at a structure that r²SCAN relaxed in our DFT code, in a cell that a learned potential had quenched. A defect's structure is a minimum from a search about one site. It needn't be the lowest there, nor its charge the stable one. The cell has one defect for about 100 O, and a uniform background cancels any charge. Its O are matched to the perfect film's by the least movement, which also names any vacant site, and a distance from the defect is from the nearest of that site and its H. r²SCAN and LAK are meta-GGAs, and HSE06 is a screened hybrid. A quadrupole coupling, as NMR sees it, is C_Q = eQV_zz/h, where V_zz is the largest principal value in size of the electric field gradient at the nucleus, with the atoms at rest and no spin. η is that tensor's asymmetry, from 0 to 1, and near 1 the sign of C_Q means little. Q is 2.85783 for ²H, −25.58 for ¹⁷O, 772 for ¹¹⁵In, 107 for ⁷¹Ga and 122 for ⁶⁷Zn, in mb (Pyykkö, Mol. Phys. 116, 1328, 2018), the last good to 8%. The cores are frozen, so their polarisation is left out. The atoms described are any H, any hydroxyl's O, the nearest metal to any H on metal and, where electrons are trapped, the nearby metal or pair of metals whose spheres gain most s electrons in r²SCAN. Beside an H, those must also match the metals that hold the electrons in our DFT code. If that leaves no O or no metal, the most changed one is added, which is that within 4 Å whose 1s level the defect moves most, up or down. In, Ga and Zn count as bonded to O within 2.65, 2.35 and 2.5 Å, and to H within 2.45, 2.2 and 2.25, and H to O within 1.3.", "film's_making": "The film is modelled by 7 cubic, periodic and stoichiometric cells of 156 atoms, with no surface and no hydrogen of their own. A learned potential cooled each from a melt, at 30 K/ps from 1,900 to 700 K, at no pressure. Most compositions were cooled more slowly, but those like this one then tend to crystallise. 1 more of this film's cells was dropped for beginning to crystallise. r²SCAN relaxed the cells to zero pressure, though a cube keeps a shear stress of about 1 GPa, and aged them: it put a vacancy (neutral, and +2) or a proton at each O, or a hydride beside each metal atom, relaxed, undid that and relaxed again, and kept any form that was over 0.04 eV lower with no O–O or metal–metal bond. A wider search can still find lower ones. A sputtered or ALD film isn't made so, and its structure may differ.", "known_errors": "Against PySCF's r²SCAN with all electrons in 11 small molecules, the gradients at In, Ga and Zn were on average 10 to 12% too small with the usual potentials, and 2 to 4% with semicore ones, which free the next s and p shells. With either they were about 4% too small at O, and 3% too large at H. In four cells of amorphous InGaZnO₄, semicore potentials raised In's by 10%, Ga's by 9% and Zn's by 4%. No value here is corrected for that. In five defects' cells with the usual potentials, a cutoff of 600 eV or four k-points moved an element's in r²SCAN by under 1% on average. No larger cell was tried, and no second code has repeated a film.", "lab_check": "Against seven measured couplings of Zn, Ga and O in crystalline oxides and hydroxides, r²SCAN's median miss was 20%, which misses our bar of 15%, LAK's 20% and HSE06's 18%. r²SCAN's were 20 to 26% too small at three Ga, 43% at the one Zn, and up to 17% too large at three O. With semicore potentials, which we tried afterwards, its median miss was 18%. We found none at In or H, or in a film.", "series": "Quadrupole couplings: added H atoms in amorphous Ga–Zn oxide (Ga:Zn = 1:2)", "cell": {"name": "cell 1, site 154", "atoms_with_no_defect": "Ga24 Zn48 O84", "side_Å": 12.56, "film's_density_g/cm³": 5.14}, "charge": "−1", "hydrogen_is": "a hydroxyl", "atoms_within_4_Å_of_the_defect_or_described_below,_by_their_numbers_in_this_cell,_xyz_in_Å": "H 156: 0.00 0.00 0.00; O 81: -0.45 0.59 0.68; O 126: 0.98 -1.18 -0.59; Ga 20: 0.98 0.79 1.90; O 147: -2.02 -1.46 -0.16; Ga 13: -0.34 -2.49 -0.03; Ga 17: -2.47 0.29 0.65; O 154: 2.59 0.53 1.02; Zn 34: 2.82 -1.20 0.07; O 79: 0.63 2.56 -1.67; Zn 69: 1.42 -1.37 -2.44; O 119: -0.06 -2.56 1.83; Zn 28: 0.33 3.14 0.16; Zn 37: -1.43 2.09 -1.99; O 102: -2.92 1.22 -0.92; O 142: 0.94 2.63 2.05; O 107: 0.95 -0.23 3.41; O 86: -0.93 0.72 -3.42; O 85: -2.57 1.86 1.85; Zn 50: 1.67 -2.04 2.61; Zn 61: 0.92 1.51 -3.30; Zn 41: -0.04 -4.28 -1.54", "about_this_form": ["Its H is bonded as at charge +1, and metals nearby trap the two further electrons. Except in Ga-rich films with no In, such forms nearly always lie over their site's form at +1 in HSE06, even with the Fermi level at the conduction edge."], "nuclei": [{"nucleus": "²H of atom 156", "is": "a hydroxyl's H", "neighbours_(and_how_many_O_each_metal_has)": "nearest O at 1.008 and 1.64 Å; its O has Ga at 1.89 Å (4 O), Ga at 2.05 Å (5 O)", "C_Q_MHz": {"r²SCAN": 0.177, "LAK": 0.175, "HSE06": 0.178}, "η": {"r²SCAN": 0.1, "LAK": 0.1, "HSE06": 0.1}}, {"nucleus": "¹⁷O of atom 81", "is": "a hydroxyl's O", "neighbours_(and_how_many_O_each_metal_has)": "Ga at 1.89 Å (4 O), Ga at 2.05 Å (5 O); H at 1.008 Å", "from_the_defect_Å": 1.01, "in_the_perfect_film": "Ga at 1.84 Å (4 O), Ga at 1.89 Å (4 O), Ga at 2.00 Å (5 O)", "moved_from_there_Å": 0.49, "in_the_perfect_film_in_r²SCAN": {"C_Q_MHz": 4.77, "η": 0.52}, "C_Q_MHz": {"r²SCAN": 5.54, "LAK": 5.42, "HSE06": 5.7}, "η": {"r²SCAN": 0.3, "LAK": 0.42, "HSE06": 0.27}}, {"nucleus": "⁶⁷Zn of atom 41", "is": "a metal with a share of the trapped electrons", "neighbours": "O at 2.00, 2.01 and 2.04 Å; nearest metal Ga at 2.36 Å", "from_the_defect_Å": 4.55, "in_the_perfect_film": "O at 1.96, 1.98, 2.01 and 2.12 Å; nearest metal Zn at 3.06 Å", "moved_from_there_Å": 0.38, "s_electrons_gained_in_r²SCAN": 0.14, "in_the_perfect_film_in_r²SCAN": {"C_Q_MHz": 5.0, "η": 0.39}, "C_Q_MHz": {"r²SCAN": -24.0, "LAK": -24.7, "HSE06": -25.9}, "η": {"r²SCAN": 0.52, "LAK": 0.51, "HSE06": 0.49}}, {"nucleus": "⁷¹Ga of atom 13", "is": "a metal with a share of the trapped electrons", "neighbours": "O at 1.89, 1.94 and 1.97 Å; nearest metal Zn at 2.36 Å", "from_the_defect_Å": 2.51, "in_the_perfect_film": "O at 1.83, 1.83, 1.87 and 1.89 Å; nearest metal Ga at 2.94 Å", "moved_from_there_Å": 0.9, "s_electrons_gained_in_r²SCAN": 0.12, "in_the_perfect_film_in_r²SCAN": {"C_Q_MHz": 16.3, "η": 0.83}, "C_Q_MHz": {"r²SCAN": -25.2, "LAK": -26.3, "HSE06": -26.8}, "η": {"r²SCAN": 0.33, "LAK": 0.32, "HSE06": 0.32}}], "other_atoms_within_4_Å": {"columns": "the atom (and its neighbours), its distance from the defect in Å, C_Q in MHz in the perfect film in r²SCAN, the same here in r²SCAN, LAK and HSE06, and η here in r²SCAN", "rows": ["O 126 (GaZn2, was GaZn3) 1.64 3.31 3.25 3.09 3.39 0.65", "Ga 20 (4 O) 2.28 8.7 -13.8 -13.8 -14.3 0.56", "O 147 (Ga3) 2.50 5.33 5.65 5.25 5.87 0.24", "Ga 17 (5 O) 2.57 -10.7 12.6 12.7 13.1 0.65", "O 154 (Ga2Zn) 2.84 5.01 4.18 3.91 4.36 0.94", "Zn 34 (4 O) 3.06 -12.2 -12.4 -12.6 -13.0 0.80", "O 79 (Zn4) 3.12 5.05 4.78 4.42 4.99 0.27", "Zn 69 (4 O) 3.14 -12.3 -15.7 -15.9 -16.3 0.06", "O 119 (GaZn2) 3.15 4.88 4.62 4.31 4.82 0.09", "Zn 28 (4 O) 3.16 18.3 19.2 19.6 19.8 0.60", "Zn 37 (5 O, was 4 O) 3.21 -14.4 -13.7 -14.1 -14.1 0.95", "O 102 (GaZn3) 3.30 3.29 3.08 2.93 3.19 0.47", "O 142 (GaZn3) 3.47 1.96 1.40 1.33 1.47 0.78", "O 107 (GaZn3) 3.55 -2.71 -3.00 -2.86 -3.16 0.60", "O 86 (Zn4) 3.61 5.02 5.14 4.77 5.35 0.27", "O 85 (Ga3) 3.67 6.02 6.01 5.64 6.21 0.44", "Zn 50 (4 O) 3.71 16.1 15.6 15.9 15.9 0.23", "Zn 61 (4 O) 3.74 14.0 14.2 14.4 14.3 0.57"]}, "run_times": ["r²SCAN ground state, with core levels and field gradients, in VASP, 2 runs (156 to 157 atoms): 408 to 458 s each on 16 vCPUs (AMD EPYC, Intel Xeon).", "LAK ground state, with core levels and field gradients, in VASP (157 atoms): 492 s on 16 vCPUs (Intel Xeon).", "HSE06 ground state, with core levels and field gradients, in VASP (157 atoms): 3,210 s on 16 vCPUs (Intel Xeon)."]}